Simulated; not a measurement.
{"formula": "Ga4AsP3", "space_group": "P-43m", "property": "vacancy", "of": {"defect": "P vacancy", "charge": 0}, "method": {"name": "r²SCAN supercell, relaxed in a fixed cell", "program": "dft", "known_error": "In 25 pure metals the vacancy's energy was 0.3 eV from the measured one on average and up to 1.1 eV off, and five vacancies other than O's in compounds with a gap were 0.2 to 1.1 eV too low; no alloy or metallic compound was checked, and of magnetic compounds only two oxides, whose O vacancies were 0.3 and 0.9 eV too high."}, "notes": ["It is in a supercell of 64 atoms that repeats every 11.0 Å.", "In the compound the chemical potential of P is at most its element's, and wherever it is lower, the vacancy costs less by as much.", "Only the neutral defect was calculated, though in a crystal with a gap a charged one may cost less.", "The remaining notes are on the crystal's structure and ground state.", "The gap in r²SCAN is typically 20 to 30% too narrow, by our tests."], "structure": {"cell": {"a": 5.505}, "sites": [["Ga", "4e", 0.2542, 0.2542, 0.2542], ["As", "1a", 0, 0, 0], ["P", "3c", 0, 0.5, 0.5]], "relaxed_in": "r²SCAN", "starting_structure": "an ordered model of a disordered alloy, made by putting other elements into a structure from the Materials Project or the Crystallography Open Database and relaxing it with the learned potential PET-OMat"}, "values": {"formation_energy_with_its_atom_put_in_its_element_eV": 3.89, "the_same_with_no_atom_moved_eV": 4.19, "element_as": "black P (space group Cmce; measured enthalpies usually start from red P or else from white P, which lies higher)", "change_of_net_moment_muB": 0.9}, "ground_state": {"method": "r²SCAN", "program": "dft", "energy_above_hull_meV_per_atom": 6, "magnetic_order": "none"}, "notes_on_the_results": {"notes": ["Relaxing moves the nearest atoms: 4 Ga by 0.23 Å inwards on average. The distances that shorten by 0.4 Å or more, to under 3.6 Å, are 2 Ga–Ga from 3.83 to 3.15 Å.", "The crystal's gap in r²SCAN is 1.57 eV, and the vacancy leaves 1.0 empty states in it, about 0.6 eV above the valence band (from 0.0 to 1.0 eV in this cell), and 1.0 empty states in it, about 1.2 eV above the valence band. Further empty levels lie down to about 0.2 eV under the conduction band, and its filled levels lie up to about 0.3 eV above the valence band, so any electrons that it frees lie there or lower.", "The final run's finer k-points raised the vacancy's energy by 0.18 eV, which is included. A learned potential (PET-OMat) gave DFT its first guess. It also pushed the atoms around this vacancy to look for other minima, and the lowest that it reached in that way led DFT to the same energy as another starting structure. Also relaxed: the same site from the undistorted crystal, 0.05 eV higher (its largest move is Ga's 0.21 Å and its highest filled level lies about 0.7 eV above the valence band)."]}, "run_times": {"this_property": ["The learned potential PET-OMat, relaxations of a supercell with a vacancy (63 atoms, 1 defect position): 39 s on 16 vCPUs (AMD EPYC).", "r²SCAN relaxation in a fixed cell, 7 runs (4 k-points): from 22 s (63 atoms, 5 steps) to 39 s (63 atoms, 10 steps) on 16 vCPUs (AMD EPYC), summing to 3.2 min.", "r²SCAN single point, 7 runs: from 5 s (8 atoms, 32 k-points) to 91 s (63 atoms, 4 k-points, spin-polarised) on 4 vCPUs, summing to 6.0 min.", "r²SCAN single point, 4 runs (63 atoms, spin-polarised): from 16 s (4 k-points) to 75 s (3×3×3 k-mesh) on 16 vCPUs (AMD EPYC), summing to 3.0 min.", "Together these used 2.2 vCPU-hours.", "Its runs, timed or not, include those on the perfect crystal, but not any shared ones behind its element's energy."]}}